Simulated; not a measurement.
{"formula": "La6ZnGe2S14", "space_group": "P3", "property": "large polarons", "method": {"name": "r²SCAN, by Fröhlich's model and Feynman's solution of it, from the band masses, the Born charges and the vibrations at Γ", "program": "dft", "known_error": "In our tests on six simple semiconductors and halides, the electrons' coupling lay within 20% of the value that follows from measurements in five (listed by Devreese, arXiv:cond-mat/0004497) and was half of it in CuCl (whose measured phonon we took from memory), and holes, edges of d or f bands and compounds of Pb, Bi or Po weren't tested."}, "notes": ["Masses are in electron masses, at the polar phonons' energy from each band edge, and α is the Fröhlich coupling. The model leaves out short-range forces, which can trap a carrier whatever its α.", "Here k is in the reciprocal vectors of the cell that is given.", "The remaining notes are on the crystal's structure and ground state.", "The gap in r²SCAN is typically 20 to 30% too narrow, by our tests."], "values": {"electron_frohlich_coupling": 2.29, "electron_polaron_binding_meV": 66, "electron_polaron_mass_m_e": 1.5, "hole_frohlich_coupling": 2.09, "hole_polaron_binding_meV": 62, "hole_polaron_mass_m_e": 1.4, "mean_longitudinal_polar_phonon_meV": 28}, "structure": {"cell": {"a": 10.365, "c": 5.853}, "sites": [["La", "3d", 0.125, 0.3547, 0], ["La", "3d", 0.357, 0.2301, 0.4952], ["Zn", "1a", 0, 0, 0.7433], ["Ge", "1b", "1/3", "2/3", 0.4188], ["Ge", "1c", "2/3", "1/3", 0.91], ["S", "1b", "1/3", "2/3", 0.7905], ["S", "1c", "2/3", "1/3", 0.2827], ["S", "3d", 0.0868, 0.2418, 0.5277], ["S", "3d", 0.1082, 0.5868, 0.2696], ["S", "3d", 0.2442, 0.159, 1.0015], ["S", "3d", 0.522, 0.1077, 0.7632]], "relaxed_in": "r²SCAN", "starting_structure": "a guess, made by putting other elements into another crystal's structure, and relaxing or resizing it with learned potentials"}, "ground_state": {"method": "r²SCAN", "program": "dft", "energy_above_hull_meV_per_atom": 0, "magnetic_order": "none"}, "notes_on_the_results": {"notes": ["ε∞ is 6.53 and ε₀ is 20.9, and 1/ε∞ − 1/ε₀, as a mean over directions, is 0.104. The longitudinal polar modes that screen most lie between 14 and 48 meV. One mean stands for them only roughly.", "Electrons, at a point near k = (0.31, 0.31, 0): the conductivity mass is 0.91, and α uses ⟨√m⟩² = 0.93. Summed over the polar modes, α is 2.29, and with a mean phonon of 28 meV the length √(ħ/2mω) is 12.1 Å. The polaron is bound by 66.1 meV, and its mass is 1.5. Another valley at a point near k = (0, 0, 0.36), 0.12 eV further from the gap, is left out.", "Holes, at Γ: the conductivity mass is 0.71, and α uses ⟨√m⟩² = 0.83. Summed over the polar modes, α is 2.09, and with a mean phonon of 29 meV the length √(ħ/2mω) is 12.6 Å. The polaron is bound by 61.8 meV, and its mass is 1.4. With the band's anisotropy, the coupling is taken to add to the polaron's mass as α = 3.21 would in a round band. By direction and band, the masses run from about 0.23 to 1.7 or more, so one mass stands for them only roughly. Another valley at M, 0.06 eV further from the gap, is left out."]}, "run_times": {"this_property": ["r²SCAN DFPT Γ-point phonons, permittivity and Born charges with their ground state (23 atoms, 36 k-points, further k-points of its own for the field's response): 3.3 min on 16 vCPUs (Intel Xeon).", "r²SCAN DFPT Γ-point phonons with their ground state (23 atoms, 144 k-points): 10 min on 16 vCPUs (Intel Xeon).", "r²SCAN single point with band energies, 2 runs (23 atoms, 24 k-points): 61 s (bands at 77 k-points) and 2.7 min (bands at 393 k-points) on 16 vCPUs.", "r²SCAN single point with band energies, 6 runs (23 atoms, 24 k-points): from 25 s (bands at 1 k-point) to 49 s (bands at 10 k-points) on 4 vCPUs (Intel Xeon), summing to 4.2 min.", "Together these used 4.8 vCPU-hours."]}}